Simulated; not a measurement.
{"film": "amorphous In–Ga–Zn oxide (In:Ga:Zn = 10:1:1)", "defect": "one added H", "method": "Plane-wave PAW DFT in VASP 6.6.1, with the potentials In_d, Ga_d_GW, Zn, O and H, at 450 eV, in a periodic amorphous cell of about 72 metal atoms, made self-consistent at the one k-point (¼, ¼, ¼). Each run begins with a rough one in PBEsol, which in a charged cell gives a BRMIX warning, as it starts from neutral atoms. Every run is a single point at a structure that r²SCAN relaxed in our DFT code, in a cell that a learned potential had quenched. A defect's structure is a minimum from a search about one site. It needn't be the lowest there, nor its charge the stable one. The cell has one defect for about 100 O, and a uniform background cancels any charge. Its O are matched to the perfect film's by the least movement, which also names any vacant site, and a distance from the defect is from the nearest of that site and its H. r²SCAN and LAK are meta-GGAs, and HSE06 is a screened hybrid. A quadrupole coupling, as NMR sees it, is C_Q = eQV_zz/h, where V_zz is the largest principal value in size of the electric field gradient at the nucleus, with the atoms at rest and no spin. η is that tensor's asymmetry, from 0 to 1, and near 1 the sign of C_Q means little. Q is 2.85783 for ²H, −25.58 for ¹⁷O, 772 for ¹¹⁵In, 107 for ⁷¹Ga and 122 for ⁶⁷Zn, in mb (Pyykkö, Mol. Phys. 116, 1328, 2018), the last good to 8%. The cores are frozen, so their polarisation is left out. The atoms described are any H, any hydroxyl's O, the nearest metal to any H on metal and, where electrons are trapped, the nearby metal or pair of metals whose spheres gain most s electrons in r²SCAN. Beside an H, those must also match the metals that hold the electrons in our DFT code. If that leaves no O or no metal, the most changed one is added, which is that within 4 Å whose 1s level the defect moves most, up or down. In, Ga and Zn count as bonded to O within 2.65, 2.35 and 2.5 Å, and to H within 2.45, 2.2 and 2.25, and H to O within 1.3.", "film's_making": "The film is modelled by 7 cubic, periodic and stoichiometric cells of 177 atoms, with no surface and no hydrogen of their own. A learned potential cooled each from a melt, at 30 K/ps from 1,900 to 700 K, at no pressure. Most compositions were cooled more slowly, but those like this one then tend to crystallise. 1 more of this film's cells was dropped for beginning to crystallise. r²SCAN relaxed the cells to zero pressure, though a cube keeps a shear stress of about 1 GPa, and aged them: it put a vacancy (neutral, and +2) or a proton at each O, or a hydride beside each metal atom, relaxed, undid that and relaxed again, and kept any form that was over 0.04 eV lower with no O–O or metal–metal bond. A wider search can still find lower ones. A sputtered or ALD film isn't made so, and its structure may differ.", "known_errors": "Against PySCF's r²SCAN with all electrons in 11 small molecules, the gradients at In, Ga and Zn were on average 10 to 12% too small with the usual potentials, and 2 to 4% with semicore ones, which free the next s and p shells. With either they were about 4% too small at O, and 3% too large at H. In four cells of amorphous InGaZnO₄, semicore potentials raised In's by 10%, Ga's by 9% and Zn's by 4%. No value here is corrected for that. In five defects' cells with the usual potentials, a cutoff of 600 eV or four k-points moved an element's in r²SCAN by under 1% on average. No larger cell was tried, and no second code has repeated a film.", "lab_check": "Against seven measured couplings of Zn, Ga and O in crystalline oxides and hydroxides, r²SCAN's median miss was 20%, which misses our bar of 15%, LAK's 20% and HSE06's 18%. r²SCAN's were 20 to 26% too small at three Ga, 43% at the one Zn, and up to 17% too large at three O. With semicore potentials, which we tried afterwards, its median miss was 18%. We found none at In or H, or in a film.", "series": "Quadrupole couplings: added H atoms in amorphous In–Ga–Zn oxide (In:Ga:Zn = 10:1:1)", "cell": {"name": "cell 1, site 137", "atoms_with_no_defect": "In60 Ga6 Zn6 O105", "side_Å": 13.34, "film's_density_g/cm³": 6.57}, "charge": "−1", "hydrogen_is": "H on metal", "atoms_within_4_Å_of_the_defect_or_described_below,_by_their_numbers_in_this_cell,_xyz_in_Å": "H 177: 0.00 0.00 0.00; In 28: 1.76 0.65 0.25; In 11: -1.85 -0.32 0.51; O 147: -1.85 0.05 -1.58; In 37: 0.02 -0.69 -2.34; O 129: 0.06 -2.34 -0.98; O 150: -1.65 1.80 0.73; O 109: -0.88 -1.22 2.16; O 137: 1.95 0.02 -1.80; Zn 66: -0.88 2.18 -1.38; O 89: 2.00 -1.49 1.18; O 98: 0.98 2.46 -0.87; O 118: 1.32 1.11 2.26; In 49: 0.25 -2.71 1.19; In 14: -0.53 1.95 2.63; O 112: -0.07 1.33 -3.16; Zn 69: 1.96 -0.64 2.87; O 85: -3.42 -1.61 0.84; O 87: 3.85 0.66 0.07; In 31: 1.97 1.97 -2.84", "about_this_form": ["This form came from a search for H on metal, which usually isn't the lowest at this charge: in r²SCAN a hydroxyl beside a metal–metal bond is often lower."], "nuclei": [{"nucleus": "²H of atom 177", "is": "an H on metal", "neighbours_(and_how_many_O_each_metal_has)": "In at 1.89 Å (5 O), In at 1.95 Å (4 O), In at 2.44 Å (5 O); nearest O at 2.43 and 2.54 Å", "C_Q_MHz": {"r²SCAN": 0.061, "LAK": 0.063, "HSE06": 0.063}, "η": {"r²SCAN": 0.24, "LAK": 0.23, "HSE06": 0.24}}, {"nucleus": "¹⁷O of atom 129", "is": "the most changed O within 4 Å", "neighbours_(and_how_many_O_each_metal_has)": "In at 2.08 Å (5 O), In at 2.14 Å (5 O), In at 2.20 Å (6 O)", "from_the_defect_Å": 2.54, "in_the_perfect_film": "In at 2.14 Å (5 O), In at 2.15 Å (5 O), In at 2.24 Å (6 O), In at 2.33 Å (6 O)", "moved_from_there_Å": 1.38, "in_the_perfect_film_in_r²SCAN": {"C_Q_MHz": 1.24, "η": 0.64}, "C_Q_MHz": {"r²SCAN": 5.12, "LAK": 4.67, "HSE06": 5.41}, "η": {"r²SCAN": 0.07, "LAK": 0.07, "HSE06": 0.08}}, {"nucleus": "¹¹⁵In of atom 28", "is": "the nearest metal to an H on metal", "neighbours": "O at 2.10, 2.11, 2.15, 2.27 and 2.34 Å; H at 1.89 Å; nearest metal Zn at 2.93 Å", "from_the_defect_Å": 1.89, "in_the_perfect_film": "O at 2.08, 2.14, 2.14, 2.30, 2.32 and 2.33 Å; nearest metal Zn at 2.96 Å", "moved_from_there_Å": 0.28, "in_the_perfect_film_in_r²SCAN": {"C_Q_MHz": -244, "η": 0.56}, "C_Q_MHz": {"r²SCAN": 269, "LAK": 267, "HSE06": 279}, "η": {"r²SCAN": 0.34, "LAK": 0.33, "HSE06": 0.34}}], "other_atoms_within_4_Å": {"columns": "the atom (and its neighbours), its distance from the defect in Å, C_Q in MHz in the perfect film in r²SCAN, the same here in r²SCAN, LAK and HSE06, and η here in r²SCAN", "rows": ["In 11 (4 O and 1 H, was 5 O) 1.95 -150 302 298 316 0.58", "O 147 (In2GaZn) 2.43 -2.14 2.39 2.13 2.58 0.74", "In 37 (5 O and 1 H, was 5 O) 2.44 -204 232 230 244 0.47", "O 150 (In3Zn) 2.55 2.23 2.15 2.11 2.22 0.64", "O 109 (In3) 2.63 4.48 4.51 4.19 4.75 0.49", "O 137 (In4) 2.66 -1.93 -2.22 -2.07 -2.34 0.25", "Zn 66 (5 O) 2.73 -17.1 -16.7 -17.0 -17.4 0.43", "O 89 (In2Zn2) 2.75 1.97 1.56 1.44 1.65 0.50", "O 98 (In3Zn) 2.79 2.21 1.63 1.53 1.67 0.57", "O 118 (In2Zn) 2.85 4.87 4.08 3.76 4.27 0.53", "In 49 (6 O) 2.97 195 154 152 161 0.35", "In 14 (5 O) 3.32 -181 195 193 204 0.58", "O 112 (In3Zn) 3.43 1.76 1.28 1.13 1.47 0.28", "Zn 69 (4 O) 3.53 17.9 22.0 22.3 22.9 0.93", "O 85 (In3) 3.88 6.01 6.06 5.62 6.36 0.18", "O 87 (In3) 3.90 -1.98 2.62 2.43 2.81 0.92", "In 31 (6 O) 3.98 -113 -113 -112 -119 0.92"]}, "run_times": ["r²SCAN ground state, with core levels and field gradients, in VASP, 2 runs (177 to 178 atoms): 693 to 750 s each on 16 vCPUs (AMD EPYC, Intel Xeon).", "LAK ground state, with core levels and field gradients, in VASP (178 atoms): 929 s on 16 vCPUs (Intel Xeon).", "HSE06 ground state, with core levels and field gradients, in VASP (178 atoms): 3,139 s on 16 vCPUs (Intel Xeon)."]}